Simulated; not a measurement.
{"formula": "Ba2ScUO6", "space_group": "Fm-3m", "property": "magnetic ground state among collinear orders", "method": {"name": "r²SCAN+U (U = 1 eV on uranium)", "program": "dft", "known_error": "On oxides and halides of Ce and uranium we have tested it on only two measured magnets, which are too few to give its error."}, "notes": ["The moments are spins alone, and a site's is that within a sphere whose radius is about 0.4 of its atom's shortest bond.", "The values with spin–orbit coupling rest on a further run, with no atom moved and the spins started along c. All the others leave it out. A small change in an actinide's spin doesn't show that the coupling matters little.", "The moments on uranium are the spins alone, without the orbital moment, which opposes the spin and is usually as large or larger. The real moments on uranium, and their order, may be quite different, or they may vanish.", "In our tests on UO₂, CeO₂ and CeF₃, the gap in r²SCAN+U was about 1 to 3 eV too narrow (against the measured gaps in Chen and Kaltsoyannis, J. Phys. Chem. C 126, 11426, 2022; Lukens et al., Chemical Science, 2023; and Itoh et al., Journal of Luminescence, 2009).", "With spin–orbit coupling a gap in r²SCAN+U is usually too narrow, so it needn't be nearer the real one than the gap without."], "caution": "Some of these results are doubtful; see the notes after them.", "structure": {"cell": {"a": 8.514}, "sites": [["Ba", "8c", 0.25, 0.25, 0.25], ["Sc", "4a", 0, 0, 0], ["U", "4b", 0.5, 0.5, 0.5], ["O", "24e", 0.2478, 0, 0]], "relaxed_in": "r²SCAN+U (U = 1 eV on uranium)", "starting_structure": "a calculated one from the Materials Project"}, "values": {"magnetic_order": "antiferromagnetic", "kind_of_order_is_decided_in_this_method": false, "net_moment_μB_per_formula_unit": 0.0, "site_moments_μB": {"U": [0.89, -0.89]}, "with_spin_orbit": {"sizes_of_spin_moments_μB": {"U": 0.83}}, "without_it_on_the_same_k_points": {"sizes_of_spin_moments_μB": {"U": 0.89}}, "list_of_orders": [{"order": "the ground state's order (spins opposed in half of the U–U pairs at 6.02 Å)", "energy_meV_per_magnetic_atom": -0.4}, {"order": "spins opposed in 2/3 of the U–U pairs at 6.02 Å", "energy_meV_per_magnetic_atom": -0.4}, {"order": "parallel spins", "energy_meV_per_magnetic_atom": 0}, {"order": "no moments", "energy_meV_per_magnetic_atom": 859}]}, "ground_state": {"method": "r²SCAN+U", "program": "dft", "energy_above_hull_meV_per_atom": 0}, "notes_on_the_results": {"notes": ["By their coarse meshes of k-points, the list's energies can be several meV off.", "The lowest orders that were compared lie within 1 meV per magnetic atom of each other, so in this method the crystal would order only below about 10 K, if at all, unless other pairs of spins couple more strongly.", "One compound that might be among its lowest competing phases, Ba₁₇U₁₁O₄₂ (from the Materials Project, space group P-1, with 70 atoms in its primitive cell), went uncalculated, so the energy above the hull may be too low.", "The magnetic order is undecided, since the lowest states are too close to rank with confidence. One of them has a net moment of 1.0 μB per formula unit, and the values are for another. Spins are opposed in half of the U–U pairs at 6.02 Å and in all at 8.51 Å. The spins form alternating (111) layers, 4.9 Å apart. With its spins parallel, the net moment is 1.00 μB per formula unit, which counts the spin outside the spheres too.", "This is the lowest state found from four collinear starts. The list's distances and energies, per U, are from rougher runs with fewer k-points, on the structure relaxed from parallel spins. With the full k-points, and relaxed only where that promised a gain, this state lies 0.5 meV per U below parallel spins. Relaxing this order promised next to no gain, so its structure is the one to which the parallel start relaxed. The gap depends on the order: in r²SCAN+U and on the same k-points, another state, with a net moment of 1.0 μB per formula unit, has a gap that is 0.05 eV narrower. In the list, the state at +859 is a metal.", "The electrons with a U may settle in several states, and this is the lowest that a search found in this cell."]}}